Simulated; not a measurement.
{"formula": "Na2AgBi", "space_group": "Cmcm", "property": "spin–orbit splittings at the band edges", "method": {"name": "r²SCAN with spin–orbit coupling", "program": "dft", "known_error": "In our tests on 11 semiconductors with no atom heavier than tellurium, r²SCAN's split-off energies were typically 5% under the measured ones (in Carrier and Wei, arXiv:cond-mat/0403409), while its gaps are usually too narrow, and its spin splittings have had only one test against measurement (Sakano et al., arXiv:1205.3005)."}, "notes": ["The bands, and so the gap, were made self-consistent with spin–orbit coupling, with no atom moved.", "The crystal has an inversion, which with time reversal keeps every level twofold, so no band's spins are split.", "Coordinates of k are in the reciprocal axes of the conventional cell.", "The remaining notes are on the crystal's structure and ground state.", "With spin–orbit coupling a gap in r²SCAN+rVV10 is usually too narrow, so it needn't be nearer the real one than the gap without."], "caution": "The crystal's structure or ground state is in some doubt; see the notes after the results.", "values": {"r²SCAN_gap_without_the_coupling_eV": 0.72, "r²SCAN_gap_with_the_coupling_eV": 0.54, "valence_top_at": "near k = (0, 0.83, 0)", "conduction_bottom_at": "near k = (0.12, 0, 0)", "valence_spin_splitting_meV": 0, "valence_spin_splitting_coefficient_α_eV_Å": 0, "conduction_spin_splitting_meV": 0, "conduction_spin_splitting_coefficient_α_eV_Å": 0}, "structure": {"cell": {"a": 9.31, "b": 8, "c": 5.753}, "sites": [["Na", "8g", 0.1799, 0.3461, 0.25], ["Ag", "4a", 0, 0, 0], ["Bi", "4c", 0, 0.701, 0.25]], "relaxed_in": "r²SCAN+rVV10", "starting_structure": "a calculated one, made by putting other elements into a structure from the Materials Project or the Crystallography Open Database and relaxing it with the learned potential PET-OMat"}, "ground_state": {"method": "r²SCAN+rVV10", "program": "dft", "energy_above_hull_meV_per_atom": 10, "magnetic_order": "none"}, "notes_on_the_results": {"notes": ["Without the coupling, the valence edge at the zone-boundary point k = (1, 0, 0) has three levels within 683 meV. With it, the second pair of levels there lies 416 meV lower than the first, and the third 1.15 eV lower. The closest fit to one threefold level has a split-off energy of 811 meV. That doesn't count as a value, since levels so far apart may be unrelated, and fit by chance.", "Without the coupling, the conduction edge isn't a threefold level that lies clear of the other bands, so it gets no split-off energy.", "The remaining notes are on the crystal's structure and ground state.", "Learned potentials relaxed some other structures of this formula and put them higher, and DFT didn't calculate them, so one may still be lower.", "At its size, the gap in r²SCAN+rVV10 is typically 20 to 40% too narrow, by our tests, and can be under half the real one."]}, "run_times": {"this_property": ["r²SCAN single point, 2 runs (8 atoms): 6 s (48 k-points) and 10 s (180 k-points) on 4 vCPUs (Intel Xeon).", "r²SCAN single point with band energies, 5 runs (8 atoms, 96 k-points): from 7 s (bands at 10 k-points) to 14 s (bands at 50 k-points) on 4 vCPUs (Intel Xeon), summing to 55 s.", "r²SCAN+SOC single point with band energies (8 atoms, 105 k-points, with a search for the band edges over many further k-points): 6 s on 16 vCPUs (AMD EPYC).", "Together these used 6.3 vCPU-minutes."]}}